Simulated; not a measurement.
{"material": "amorphous H₄₀N₃₀B₂₀Si₁₀ at 1.727 g/cm³", "nominal_atomic_percent": {"B": 20.0, "H": 40.0, "N": 30.0, "Si": 10.0}, "how_its_cells_were_made": "Learned potentials (NEPs) cooled 6 melts of about 140 atoms (starting temperature 3100 to 3900 K) at 6.7 to 33 K/ps, at the stated density. Of several coolings of each, the amorphous one of lowest energy was annealed by the learned potential PET-MAD. The amorphous ones were 6 from the NEP fitted to PBEsol. VASP, in r²SCAN+rVV10 without spin, then relaxed each glass's atoms at 0 K. Springs hindered gas molecules from forming while it was hot. The density is an input. So fast a quench leaves far more dangling bonds than a real film has, and the composition may really crystallise or unmix.", "cell": "Number 5 of 5. One cell's values scatter about the glass's.", "atoms_in_the_cell": {"B": 28, "H": 56, "N": 42, "Si": 14}, "structure": {"method": "A learned potential's quench, last relaxed in r²SCAN+rVV10 by our DFT code.", "cubic_cell_side_angstrom": 10.883, "positions_angstrom": {"B": [[7.09, 2.63, 9.47], [3.18, 0.61, 5.41], [10.65, 0.52, 6.74], [7.06, 10.24, 10.27], [10.42, 2.85, 4.02], [6.88, 4.69, 2.79], [7.42, 0.69, 1.54], [2.43, 7.48, 7.46], [0.3, 5.15, 4.87], [4.63, 9.61, 9.85], [8.0, 2.51, 3.21], [0.32, 4.07, 9.97], [4.91, 5.09, 1.92], [2.46, 8.93, 10.51], [2.96, 9.94, 3.5], [10.49, 9.56, 5.05], [8.34, 1.17, 7.56], [1.32, 0.98, 3.78], [1.69, 9.69, 6.34], [1.04, 7.51, 5.38], [7.74, 6.94, 3.62], [5.2, 5.23, 8.07], [6.05, 4.33, 0.28], [0.97, 7.82, 1.03], [9.39, 10.43, 0.45], [10.22, 6.03, 0.39], [4.81, 8.45, 2.44], [5.18, 0.54, 0.51]], "H": [[7.94, 6.71, 9.02], [5.31, 10.08, 7.66], [3.67, 10.81, 4.34], [4.03, 0.87, 0.59], [4.23, 5.98, 1.54], [8.62, 9.56, 4.16], [4.16, 1.29, 5.71], [9.7, 6.57, 5.19], [5.85, 2.36, 8.71], [2.68, 7.82, 10.15], [3.06, 0.02, 10.23], [10.58, 2.5, 7.3], [4.94, 8.51, 9.51], [5.61, 3.0, 5.61], [5.85, 3.15, 8.85], [3.03, 2.03, 10.19], [3.64, 10.01, 6.81], [3.92, 10.09, 1.62], [3.89, 6.0, 10.53], [4.05, 3.58, 7.48], [5.62, 5.02, 10.28], [2.27, 5.79, 5.2], [6.12, 7.81, 7.62], [10.55, 7.84, 3.82], [9.71, 2.93, 9.0], [9.83, 5.64, 7.95], [10.59, 8.29, 7.38], [4.89, 7.72, 3.39], [2.88, 1.85, 7.87], [9.21, 3.22, 1.4], [4.28, 2.17, 3.16], [4.8, 4.94, 3.12], [8.03, 6.61, 6.67], [1.48, 0.84, 0.6], [8.56, 1.36, 9.58], [1.06, 5.95, 7.43], [7.81, 4.23, 6.09], [3.44, 7.92, 7.94], [2.75, 9.04, 4.27], [2.29, 4.25, 1.78], [7.31, 9.52, 6.45], [6.23, 4.85, 7.57], [9.96, 8.11, 0.21], [8.21, 1.02, 5.59], [8.01, 8.5, 2.23], [5.14, 6.29, 8.6], [5.97, 0.67, 4.85], [0.08, 9.81, 10.14], [5.44, 8.24, 1.45], [7.89, 7.63, 4.59], [2.61, 7.24, 2.15], [5.43, 1.34, 7.34], [1.01, 1.11, 9.28], [4.02, 3.54, 0.59], [6.93, 7.39, 10.77], [2.31, 3.57, 6.45]], "N": [[4.06, 4.42, 8.06], [7.94, 10.69, 0.49], [10.56, 7.4, 0.61], [7.54, 9.65, 9.04], [9.37, 10.22, 4.37], [0.42, 5.07, 0.14], [9.97, 10.02, 10.1], [7.18, 3.44, 10.58], [6.05, 1.12, 1.44], [8.85, 5.6, 0.38], [3.94, 9.53, 2.46], [0.38, 10.27, 6.03], [10.86, 1.56, 3.54], [1.44, 3.74, 9.09], [10.22, 10.58, 1.61], [7.47, 5.52, 3.77], [3.06, 5.44, 10.42], [1.77, 10.73, 3.01], [7.72, 1.5, 6.35], [6.78, 3.24, 2.95], [2.83, 10.51, 6.48], [2.14, 1.48, 4.82], [7.91, 1.68, 8.87], [1.33, 6.12, 5.05], [1.72, 8.21, 6.45], [4.88, 3.7, 1.11], [8.21, 1.2, 2.64], [9.93, 3.46, 9.82], [1.5, 9.14, 0.65], [3.26, 9.96, 9.93], [5.64, 10.49, 10.41], [9.01, 3.2, 3.97], [0.01, 8.23, 4.69], [0.52, 3.73, 4.63], [1.91, 6.24, 7.91], [9.47, 0.24, 7.57], [6.47, 5.27, 1.48], [9.85, 5.59, 5.03], [7.88, 7.51, 2.33], [1.79, 6.86, 1.7], [0.25, 1.87, 6.73], [9.71, 8.27, 7.9]], "Si": [[2.06, 2.12, 9.06], [7.52, 6.56, 0.94], [8.81, 3.89, 0.16], [5.41, 2.47, 2.27], [9.22, 9.74, 8.59], [1.96, 5.37, 0.87], [8.48, 4.61, 4.84], [8.87, 6.76, 7.88], [2.61, 4.99, 8.85], [1.39, 2.71, 5.7], [9.67, 0.42, 3.07], [1.07, 10.58, 1.46], [6.02, 1.62, 5.99], [6.52, 9.23, 7.67]]}}, "density": {"method": "It's an input.", "g_per_cm3": 1.73}, "pressure": {"method": "The static pressure at that density, in r²SCAN+rVV10 by our DFT code.", "known_error": "It was within 1.5 GPa of VASP's in 19 films. It depends on the quench, and isn't a prediction of a deposited film's stress.", "gpa": 2.9}, "thermal_conductivity": {"method": "Calculated by the harmonic theory of Allen and Feldman, in r²SCAN+rVV10 without spin, by our plane-wave PAW DFT code. That relaxed the cell's atoms again at its volume, to 0.003 eV/Å, and found its force constants by perturbation theory, at 500 eV and the k-point (¼, ¼, ¼). They were interpolated to 4×4×4 wavevectors, with the long-ranged forces of the Born charges. A mode's diffusivity sums its couplings to the others by the heat flux, and we gave that sum's delta function a Gaussian's standard deviation of 2 meV, which is four spacings of the lower half of the modes. The modes have Bose–Einstein statistics, and the structure is frozen at every temperature. Anharmonicity, the long free paths of sound waves, any electrons' heat and a film's interfaces are left out.", "known_error": "It failed its check, and can read far too low. For 17 films of silicon nitride, silicon and carbon at room temperature, it gave a median 0.7 of the measured value, and 0.4 to 1.0 for eight in ten. It told them apart no better than one constant does. Hydrogenated silicon came out at a third of the measured value, and a bulk diamond-like carbon at under a tenth. Three carbon films read 0.8 to 1.5 at room temperature, and 0.4 to 0.9 at 100 K.", "at_300_k_w_per_m_k": 0.544, "along_x_y_and_z_at_300_k_w_per_m_k": [0.531, 0.632, 0.469], "by_temperature_w_per_m_k": {"100 K": 0.243, "150 K": 0.344, "200 K": 0.424, "250 K": 0.489, "300 K": 0.544, "400 K": 0.627, "500 K": 0.686, "600 K": 0.728}}, "dielectric_response": {"method": "Perturbation theory in r²SCAN+rVV10 by our DFT code, on a shifted 2×2×2 mesh, with the ions' part from the harmonic modes at Γ. One soft mode can dominate that part in a cell.", "known_error": "These weren't checked against measurements, and defect levels in a quenched cell's gap can inflate them. In 16 cells the electronic constant was a median 7% above that of a method in VASP, and the static one 11%.", "electronic_dielectric_constant": 3.14, "static_dielectric_constant": 4.88, "mean_born_charges_e": {"B": 1.71, "H": -0.11, "N": -1.86, "Si": 2.63}}, "notes_on_the_results": {"remarks": ["At this density 1 of the 6 melts ended with a large hole, or with no network that runs through the cell in all three directions, and is left out.", "The cells together hold free molecules, which a real film might lose: 1 H6B2N2."]}, "run_times": ["r²SCAN+rVV10 relaxation, perturbation theory with a field and Allen–Feldman sums in our DFT code (140 atoms): 820 s on 16 vCPUs (AMD EPYC)."]}